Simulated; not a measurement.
{"property": "migration barrier of a dopant or an impurity", "host": "TaN", "host_structure": "WC-type", "guest": "As", "defect": "As on a site of N, paired with a vacancy of N", "definition": "The highest point of the lowest path that was found on which the guest can travel without end in at least one direction, counted from the defect's lowest form (a form is a relaxed local minimum). As for diffusion in equilibrium, the path needn't pass through that form, though a guest that starts there has to get out of it first. Only paths on which the vacancy stays within 4.2 Å of the guest's site count, so the path has any way that the vacancy needs round the guest as well as their exchange. At most one host atom may be on a site of another element, and it has to stay near the guest. It leaves out the energy to form the vacancy.", "method": "Plane-wave PAW DFT in our DFT code, on the host's r²SCAN lattice, with the supercell fixed and all atoms free. Forms were relaxed from many starts and joined by climbing-image elastic bands, in r²SCAN at 420 eV, in 96 sites with 2×2×2 k-points. In all it took 11 relaxations and 16 bands in r²SCAN. r²SCAN's barrier is from single points on the deciding structures, at 520 eV with 5×5×4 k-points. It has no spin polarisation. There is no zero-point, thermal, spin–orbit or added dispersion term.", "known_errors": "r²SCAN missed 10 measured activation energies of solutes in Cu and Al by 0.23 eV on average (at worst 0.56 too low). No other host was checked. The search can miss a lower form or path. A second one, with other random starts and twice the effort, moved 3 of 97 barriers by over 0.1 eV. VASP, on the same structures, came within 0.02 eV of 18 r²SCAN barriers of closed-shell defects in hosts with a gap, on average, and 0.11 at worst.", "migration_barrier_eV": {"r2SCAN": 5.31}, "r2SCAN_barrier_is_for_travel": "within the (0 0 1) plane", "highest_hop_in_which_the_guest_moves": {"top_over_the_lowest_form_eV": {"r2SCAN": 4.69}, "top_over_its_own_lower_end_in_r2SCAN_as_relaxed_eV": 4.64}, "directions": {"about": "These are r²SCAN's as relaxed, and those by extent count from form A. Directions and planes are in the conventional cell, and stand for their equivalents, which together may span more dimensions than one path does. All but the lowest had a lighter search, and so are upper bounds.", "r2SCAN_barriers_by_extent_of_travel_eV": {"within the (0 0 1) plane": 5.31, "in all three dimensions": 8.06}}, "path": {"about": "Structures and energies here are r²SCAN's as relaxed, before the final single points, and energies count from form A. A letter stands for all of a form's copies by symmetry, and a hop may be taken either way. Up to five of the lowest forms are listed, with those on the path. Other atoms than those named may lie well off their sites.", "forms": {"A": {"r2SCAN_energy_eV": 0.0, "is": "As on a site of N, with a site of N empty 2.9 Å from its own. Nearest to the guest are 6 Ta at 2.36 to 2.38 Å."}, "B": {"r2SCAN_energy_eV": 0.05, "is": "As on a site of N, with a site of N empty 2.9 Å from its own. Nearest to the guest are 6 Ta at 2.36 to 2.38 Å and 3 N at 2.93 to 2.94 Å."}, "C": {"r2SCAN_energy_eV": 0.19, "is": "As on a site of N, with a site of N empty 4.1 Å from its own. Nearest to the guest are 6 Ta at 2.36 to 2.37 Å and 2 N at 2.93 to 2.95 Å."}}, "hops": [{"hop": 1, "between": ["B", "B"], "largest_moves": "N by 3.0 Å", "r2SCAN_energies_along_it_eV": [0.05, 1.0, 2.79, 4.83, 5.31, 4.83, 2.79, 0.99, 0.05], "is_the_highest": true}, {"hop": 2, "between": ["B", "B"], "largest_moves": "As by 2.8 Å", "r2SCAN_energies_along_it_eV": [0.05, 0.81, 2.81, 4.18, 4.69, 4.36, 2.78, 0.83, 0.05]}, {"hop": 3, "between": ["B", "B"], "largest_moves": "N by 2.9 Å", "r2SCAN_energies_along_it_eV": [0.05, 0.75, 2.4, 3.91, 4.32, 3.91, 2.4, 0.75, 0.05]}], "a_sequence_of_hops_that_repeats": [1, 2, 3], "at_the_highest_saddle": "Nearest to the guest are 1 N at 2.23 Å and 6 Ta at 2.31 to 2.41 Å.", "r2SCAN_top_of_the_lowest_path_found_that_passes_through_A_as_relaxed_eV": 6.38}, "r2SCAN_as_relaxed_by_sites_in_the_supercell_eV": {"96": 5.31}, "structures": {"about": "The cells are the host's r²SCAN ones. The atoms are those within 4.5 Å of the guest, in Å from it, as r²SCAN relaxed them. The saddle needn't lie beside the lowest form.", "space_group": "P-6m2 (187)", "conventional_cell_ang": [[2.936, 0.0, 0.0], [-1.468, 2.543, 0.0], [0.0, 0.0, 2.885]], "supercell_ang": [[0.0, -10.171, 0.0], [-8.808, 5.085, 0.0], [0.0, 0.0, -11.538]], "lowest_form": ["As 0.00 0.00 0.00", "Ta -1.61 0.93 -1.46", "Ta 0.00 -1.86 -1.46", "Ta 1.61 0.93 -1.46", "Ta 0.00 -1.80 1.56", "Ta -1.56 0.90 1.56", "Ta 1.56 0.90 1.56", "N 0.00 0.00 2.98", "N 2.98 0.02 0.05", "N 1.51 2.57 0.05", "N 1.47 -2.59 0.06", "N -1.51 2.57 0.06", "N -2.98 0.02 0.05", "N -1.47 -2.59 0.05", "Ta -2.92 -1.69 -1.39", "Ta 2.92 -1.69 -1.39", "Ta 0.00 3.38 -1.39", "Ta -2.93 -1.69 1.50", "Ta 2.93 -1.69 1.50", "Ta 0.00 3.39 1.50", "N -2.96 0.00 -2.86", "N -1.48 -2.57 -2.86", "N 2.96 0.00 -2.86", "N 1.48 2.57 -2.86", "N 1.48 -2.57 -2.86", "N -1.48 2.57 -2.86", "N -1.48 -2.56 2.96", "N -2.96 0.00 2.96", "N 1.47 2.56 2.96", "N 2.96 0.00 2.96", "N 1.48 -2.56 2.96", "N -1.47 2.56 2.96"], "highest_saddle": ["As 0.00 0.00 0.00", "N 1.92 -1.12 0.23", "Ta -1.51 0.87 -1.52", "Ta -1.48 0.85 1.57", "Ta 0.13 -1.87 -1.49", "Ta 1.68 0.82 -1.49", "Ta 1.71 0.81 1.50", "Ta 0.15 -1.89 1.50", "N -1.41 2.51 0.03", "N -2.88 -0.04 0.03", "N 0.11 -0.06 -2.92", "N 0.13 -0.08 2.95", "N 1.62 2.47 0.03", "N -1.33 -2.64 0.03", "Ta 0.11 3.31 -1.42", "Ta -2.81 -1.75 -1.42", "Ta 0.12 3.31 1.47", "Ta -2.80 -1.76 1.47", "Ta 3.03 -1.75 -1.40", "Ta 3.14 -1.81 1.55", "N -2.86 -0.07 -2.88", "N -1.36 2.51 -2.88", "N -2.84 -0.08 2.94", "N -1.35 2.50 2.94", "N 1.59 2.49 -2.87", "N -1.36 -2.62 -2.88", "N 1.60 2.48 2.93", "N -1.35 -2.63 2.93", "N 3.08 -0.08 -2.89", "N 1.60 -2.63 -2.89", "N 1.62 -2.64 2.94", "N 3.09 -0.09 2.94"]}, "warnings_in_any_run_including_those_set_aside": {"cutoff_below_recommended": "The cutoff of 420 eV is below the recommended 500 eV.", "changed_orbitals": "An atom's p, d or f electrons moved to other orbitals or atoms between two SCF runs.", "neb_end_point": "The last end point is at least 0.132 eV higher than another geometry on the same side of the energy maximum, so the barrier from this end point is underestimated."}, "run_times": ["a stretch of the search, which is many r²SCAN relaxations and elastic bands, in our DFT code, 2 runs (95 atoms): 647 to 6,780 s each on 16 vCPUs (AMD EPYC).", "r²SCAN single point, at the higher cutoff and on the finer mesh, in our DFT code, 5 runs (95 atoms): 268 to 363 s each on 16 vCPUs (AMD EPYC)."]}